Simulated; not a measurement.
{"formula": "Pd2AuSn2", "space_group": "P-3m1", "property": "relaxed structure and formation energy", "method": {"name": "r²SCAN", "program": "dft", "known_error": "On alloys and other crystals with few anions or none in our tests, it missed measured formation enthalpies by 0.05 eV per atom and volumes by 1.5% on average. Its competing phases and elements may have used any of our builds. Put on one zero, their energies agreed within 0.13 meV per atom in nine of ten, but about one magnetic run in fifty ended in another state."}, "notes": ["The values with spin–orbit coupling rest on a further run, with no atom moved. All the others leave it out.", "The hull is built from a list of measured and predicted phases of these elements, in the same method. Most of those were relaxed by a learned potential and then loosely by DFT, which in a few left the potential's cell as it was.", "In our tests the cohesive energies of 22 transition metals missed by 0.4 eV per atom on average, and a compound carries its elements' errors in proportion.", "The states at the Fermi level are averaged over about 0.1 eV.", "The formation energy is relative to fcc Pd (ferromagnetic in r²SCAN, unlike the real metal; the moments lower that metal by about 10 meV per Pd atom), fcc Au and grey Sn.", "r²SCAN puts grey tin, the reference for Sn, about 0.1 eV per atom too far below white tin, the metal (against the real difference in Mehl et al., arXiv:2010.07168). So a metal's formation energy can be about 0.1 eV too high for each Sn atom, as our fit to measured intermetallics also finds, with a wide scatter. That changes its energy above the hull only where elemental Sn is a competing phase."], "values": {"formation_energy_eV_per_atom": -0.367, "energy_above_hull_meV_per_atom": 35, "cohesive_energy_eV_per_atom": 4.0, "band_gap_eV": 0.0, "states_at_fermi_level_per_eV_per_atom": 0.26, "unenhanced_sommerfeld_coefficient_mJ_per_K2_per_mol_of_atoms": 0.62, "density_g_per_cm3": 10.87, "volume_Å3_per_atom": 19.77, "magnetic_order": "none", "formation_energy_with_spin_orbit_eV_per_atom": -0.359, "band_gap_with_spin_orbit_eV": 0.0, "states_at_fermi_level_with_spin_orbit_per_eV_per_atom": 0.27, "dimensions_of_bonding": 3, "is_polar": false, "nearest_neighbours_Å": {"Pd–Sn": 2.72, "Pd–Au": 2.81}, "neighbours": {"Pd": "5 Sn (1 at 2.72, 3 at 2.75 and 1 at 2.77 Å) and 3 Au at 2.81 Å", "Au": "6 Pd at 2.81 Å and 6 Sn at 3.18 Å", "Sn": "5 Pd (1 at 2.72, 3 at 2.75 and 1 at 2.77 Å), 3 Au at 3.18 Å and 3 Sn at 3.27 Å"}, "shortest_distances_of_other_pairs_Å": {"Pd–Pd": 3.3}, "lowest_mixture_of_other_formulas": [{"formula": "PdSn", "space_group": "Pnma", "share_of_atoms": 0.8, "formation_energy_eV_per_atom": -0.503, "structure_is_from": "the Materials Project"}, {"formula": "Au", "share_of_atoms": 0.2}], "energy_above_that_mixture_meV_per_atom": 35}, "structure": {"cell": {"a": 4.56, "c": 5.489}, "sites": [["Pd", "2d", "1/3", "2/3", 0.1808], ["Au", "1a", 0, 0, 0], ["Sn", "2d", "1/3", "2/3", 0.6763]], "relaxed_in": "r²SCAN", "before_relaxation": {"source": "a calculated one from the Alexandria database", "space_group": "P-1", "cell": {"a": 4.616, "b": 7.179, "c": 7.184, "alpha": 100.68, "beta": 108.47, "gamma": 108.08}, "sites": [["Pd", "2i", 0.156, 0.3265, 0.0077], ["Pd", "2i", 0.1736, 0.8263, 0.507], ["Au", "2i", 0.4922, 0.2496, 0.7505], ["Sn", "2i", 0.163, 0.078, 0.2551], ["Sn", "2i", 0.1779, 0.578, 0.755]]}}, "notes_on_the_results": {"notes": ["DFT reaches this structure both by itself and after a learned potential has taken the relaxation's first steps. No distortion of lower symmetry was looked for, except any that an order of spins or orbitals brings, so the crystal may be unstable against one.", "The crystal's relaxation began in space group P-1 with 10 atoms in the primitive cell, and ended within 0.03 Å of the higher symmetry of space group P-3m1.", "Another structure of this formula, one from Alexandria in space group C2/c, lies 4 meV per atom above the crystal, which counts as a tie, and has nearly the same volume.", "No lower state came from starting with parallel spins."]}, "run_times": {"relaxation_and_ground_state": ["The learned potential PET-MAD, first guess at the structure, which DFT may not use (10 atoms): 14 s on 4 vCPUs (Intel Xeon).", "r²SCAN single point, 6 runs: from 7 s (5 atoms, 90 k-points, spin-polarised) to 34 s (10 atoms, 60 k-points, spin-polarised) on 4 vCPUs (Intel Xeon), summing to 2.4 min.", "r²SCAN single point, 3 runs (10 atoms, 200 k-points, light settings): from 5 s to 24 s (spin-polarised) on 16 vCPUs, summing to 43 s.", "r²SCAN relaxation, 6 runs: from 12 s (5 atoms, 972 k-points, 7 steps) to 50 s (10 atoms, 240 k-points, 15 steps) on 16 vCPUs (AMD EPYC), summing to 2.6 min.", "r²SCAN single point with band energies (5 atoms, 525 k-points, bands at 231 k-points): 22 s on 4 vCPUs (Intel Xeon).", "r²SCAN single point with density of states (5 atoms, 243 k-points, 1,944-point k-mesh for the density of states): 17 s on 4 vCPUs (Intel Xeon).", "r²SCAN+SOC single point with density of states (5 atoms, 243 k-points, 1,944-point k-mesh for the density of states): 13 s on 16 vCPUs (AMD EPYC).", "Together these used 70 vCPU-minutes."]}}